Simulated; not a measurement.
{"formula": "KNaTaCl6", "space_group": "P-31c", "property": "relaxed structure and formation energy", "method": {"name": "r²SCAN+rVV10", "program": "dft"}, "notes": ["A learned potential took the relaxation's first steps, and DFT finished it. No distortion of lower symmetry was looked for, except any that an order of spins or orbitals brings, so the crystal may be unstable against one.", "The values with spin–orbit coupling rest on a further run, with no atom moved and the spins started along c. All the others leave it out.", "The hull is built from a list of measured and predicted phases of these elements, in the same method. Most of those were relaxed by a learned potential and then loosely by DFT, which in a few left the potential's cell as it was.", "In our tests the cohesive energies of 22 transition metals missed by 0.4 eV per atom on average, and a compound carries its elements' errors in proportion.", "The formation energy is relative to bcc K, bcc Na, bcc Ta and Cl₂ molecules.", "Our list of phases has no other structure of this formula, so none was compared.", "Without a U, the gap in r²SCAN+rVV10 of a compound with moments on an open d shell can be several times too narrow.", "The magnetic orders were compared without spin–orbit coupling, which is strong on Ta, and can change which is lowest.", "r²SCAN+rVV10 can choose the wrong magnetic order, or give one to a crystal that really has none."], "caution": "Some of these results are doubtful; see the notes after them.", "values": {"formation_energy_eV_per_atom": -1.86, "energy_above_hull_meV_per_atom": 68, "cohesive_energy_eV_per_atom": 3.89, "band_gap_eV": 0.38, "gap_is_direct": false, "least_direct_gap_eV": 0.41, "density_g_per_cm3": 2.96, "volume_Å3_per_atom": 28.4, "magnetic_order": "ferromagnetic", "kind_of_order_is_decided_in_this_method": false, "net_moment_μB_per_formula_unit": 1.0, "formation_energy_with_spin_orbit_eV_per_atom": -1.86, "band_gap_with_spin_orbit_eV": 0.37, "dimensions_of_bonding": 3, "is_polar": false, "nearest_neighbours_Å": {"Ta–Cl": 2.42, "Na–Cl": 2.76, "K–Cl": 3.07}, "neighbours": {"K": "6 Cl at 3.07 Å [KCl₆ octahedron]", "Na": "6 Cl at 2.76 Å [NaCl₆ octahedron, angles 75 to 96°]", "Ta": "6 Cl at 2.42 Å [TaCl₆ octahedron]", "Cl": "1 Ta at 2.42 Å, 1 Na at 2.76 Å and 1 K at 3.07 Å"}, "shortest_distances_of_other_pairs_Å": {"Na–Ta": 3.94}, "lowest_mixture_of_other_formulas": [{"formula": "KTaCl6", "space_group": "C2/c", "share_of_atoms": 0.556, "formation_energy_eV_per_atom": -1.865, "structure_is_from": "the Materials Project"}, {"formula": "NaCl", "space_group": "Fm-3m", "share_of_atoms": 0.222, "formation_energy_eV_per_atom": -2.147, "structure_is_from": "the Materials Project"}, {"formula": "K2Ta3Cl9", "space_group": "C2/m", "share_of_atoms": 0.194, "formation_energy_eV_per_atom": -1.806, "structure_is_from": "the Materials Project"}, {"formula": "KCl", "space_group": "Fm-3m", "share_of_atoms": 0.028, "formation_energy_eV_per_atom": -2.288, "structure_is_from": "the Materials Project"}], "energy_above_that_mixture_meV_per_atom": 68}, "structure": {"cell": {"a": 6.822, "c": 12.682}, "sites": [["K", "2b", 0, 0, 0], ["Na", "2c", "1/3", "2/3", 0.25], ["Ta", "2d", "2/3", "1/3", 0.25], ["Cl", "12i", 0.0383, 0.3869, 0.6388]], "relaxed_in": "r²SCAN+rVV10", "before_relaxation": {"source": "a calculated one from the Alexandria database", "space_group": "P-31c", "cell": {"a": 6.97, "c": 13.297}, "sites": [["K", "2b", 0, 0, 0], ["Na", "2c", "1/3", "2/3", 0.25], ["Ta", "2d", "2/3", "1/3", 0.25], ["Cl", "12i", 0.0437, 0.3888, 0.6442]]}}, "notes_on_the_results": {"notes": ["Another state ties with parallel spins, which are shown by convention.", "Through its 6 Cl, Na shares edges with 3 Ta. Through its 6 Cl, Ta shares edges with 3 Na. That count leaves out K.", "The magnetic order is undecided, since the lowest states are too close to rank with confidence.", "A distortion to a lower symmetry strains the crystal by up to 0.5% and shifts atoms by up to 0.03 Å, which is averaged out in the structure that is given.", "The band gap is indirect, from M to Γ. Both edges of the gap belong to the majority spin. The least direct gap within one spin lies at M."], "on_the_method": {"known_error": "On compounds with a large volume per atom in our tests, it missed measured formation enthalpies by 0.06 eV per atom and volumes by 1.7% on average. Its competing phases and elements may have used any of our builds. Put on one zero, their energies agreed within 0.13 meV per atom in nine of ten, but about one magnetic run in fifty ended in another state."}}, "run_times": {"relaxation_and_ground_state": ["The learned potential PET-MAD, first guess at the structure, which DFT may not use (18 atoms): 16 s on 4 vCPUs (AMD EPYC).", "r²SCAN+rVV10 single point (18 atoms, 32 k-points, spin-polarised): 1.9 min on 4 vCPUs (Intel Xeon).", "r²SCAN+rVV10 single point, 8 runs (spin-polarised): from 15 s (18 atoms, 75 k-points, light settings) to 74 s (18 atoms, 256 k-points) on 16 vCPUs (Intel Xeon), summing to 4.3 min.", "r²SCAN+rVV10 relaxation (18 atoms, 75 k-points, spin-polarised, 6 steps): 1.7 min on 16 vCPUs (Intel Xeon).", "r²SCAN+rVV10 single point (18 atoms, 75 k-points, light settings): 16 s on 4 vCPUs (Intel Xeon).", "r²SCAN+rVV10 single point, 16 runs (spin-polarised): from 13 s (18 atoms, 42 k-points, light settings) to 79 s (36 atoms, 48 k-points, light settings) on 16 vCPUs (Intel Xeon), summing to 9.1 min.", "r²SCAN+rVV10 relaxation, 2 runs (spin-polarised): 36 s (18 atoms, 42 k-points, 7 steps) and 42 s (36 atoms, 24 k-points, 6 steps) on 16 vCPUs (Intel Xeon).", "r²SCAN+rVV10 single point with band energies, 3 runs (18 atoms, spin-polarised): from 12 s (24 k-points, bands at 13 k-points) to 40 s (75 k-points, bands at 80 k-points) on 16 vCPUs (Intel Xeon), summing to 70 s.", "r²SCAN+rVV10+SOC single point with band energies (18 atoms, 24 k-points, bands at 13 k-points): 53 s on 16 vCPUs (Intel Xeon).", "Together these used 5.1 vCPU-hours."]}}